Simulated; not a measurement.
{"formula": "Hf5Co4Zn", "space_group": "P4/mmm", "property": "Bader charges", "method": {"name": "r²SCAN, with Bader's analysis of the density", "program": "our DFT code", "known_error": "In our tests on over 100 crystals, our DFT code's and VASP's mean charges of an element differed by 0.01 e in the median, and by about 0.3 e at most, in perchlorates, where our DFT code's match a calculation with all the electrons."}, "notes": ["Sites are numbered by element in the order of the structure's list, and are given only where an element's atoms differ by 0.05 e or more.", "A Bader charge is not an oxidation state: in a salt it's usually smaller, and in an alloy it also counts how the atoms share the space.", "Our own script averages the atoms' charges, and gives any maximum of the density on a bond between two like atoms of a non-metal or metalloid to those atoms.", "Electrons between the atoms, as in an electride, count as an atom's unless the density has a maximum there.", "The values leave out spin–orbit coupling.", "The remaining notes are on the crystal's structure and ground state.", "r²SCAN puts the magnetic metals Cr, Fe and Co too low in energy beside many of their compounds, so one that has been made can seem unstable, most of all where that element is among its competing phases.", "r²SCAN can give a metal moments that are too large, or that the real one lacks, and can choose the wrong order."], "caution": "The crystal's structure or ground state is in some doubt; see the notes after the results.", "structure": {"cell": {"a": 3.18, "c": 16.109}, "sites": [["Hf", "1a", 0, 0, 0], ["Hf", "2g", 0, 0, 0.1962], ["Hf", "2g", 0, 0, 0.3925], ["Co", "2h", 0.5, 0.5, 0.098], ["Co", "2h", 0.5, 0.5, 0.2957], ["Zn", "1d", 0.5, 0.5, 0.5]], "relaxed_in": "r²SCAN", "starting_structure": "a calculated one from the Alexandria database"}, "values": {"mean_charges_e": {"Hf": 1.32, "Co": -1.37, "Zn": -1.09}, "charges_of_unlike_sites_e": {"Hf1": 1.37, "Hf2": 1.37, "Hf3": 1.24}, "mean_basin_volumes_Å3": {"Hf": 14.6, "Co": 17.9, "Zn": 18.5}}, "ground_state": {"method": "r²SCAN", "program": "our DFT code", "energy_above_hull_meV_per_atom": 10, "magnetic_order": "antiferromagnetic", "kind_of_order_is_decided_in_this_method": false}, "notes_on_the_results": {"notes": ["The remaining notes are on the crystal's structure and ground state.", "The magnetic order is undecided, since the lowest states are too close to rank with confidence."]}, "run_times": {"this_property": ["Our DFT code, r²SCAN single point with Bader charges (20 atoms, 256 k-points, spin-polarised): 51 s on 16 vCPUs (AMD EPYC)."]}}